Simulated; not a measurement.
{"formula": "Er2Al3Si2", "space_group": "C2/m", "property": "electric field gradients and quadrupole couplings", "method": {"name": "r²SCAN", "program": "our DFT code", "known_error": "In our tests on 74 crystals, 83 quadrupole couplings of various elements lay typically 10% from the measured ones, and within 25% four times in five, though small ones can be far off."}, "notes": ["The gradients are for atoms at rest. Vzz is the tensor's principal value of largest size. A coupling is the size of eQVzz/h, for the isotope's tabulated quadrupole moment Q (Stone, IAEA, INDC(NDS)-0833, 2021). A site's number counts its element's sites in the structure's order.", "In our tests on five metals of lanthanides with 4f in the core, each relaxed in both codes, our DFT code's and VASP's gradients at atoms other than the lanthanide and Pt differed by up to a quarter, and small ones and their asymmetries by more.", "Any hyperfine field from the 4f moments of Er is left out.", "The remaining notes are on the crystal's structure and ground state.", "Er is calculated as trivalent, with its 4f electrons held in the core, so their moment and levels are left out. Its PAW file is pslibrary's, regenerated with an added f projector that was set by agreement with VASP."], "caution": "Some of these results are doubtful; see the notes after them.", "structure": {"cell": {"a": 10.047, "b": 4.005, "c": 6.55, "beta": 100.7}, "sites": [["Er", "4i", 0.3805, 0, 0.6774], ["Al", "2a", 0, 0, 0], ["Al", "4i", 0.3058, 0, 0.1324], ["Si", "4i", 0.093, 0, 0.6401]], "relaxed_in": "r²SCAN", "starting_structure": "a measured one from the Crystallography Open Database"}, "values": {"sites": {"Er": {"Vzz_1e21_V_per_m2": null}, "Al1": {"Vzz_1e21_V_per_m2": 1.99, "asymmetry": 0.85, "Vzz_axis": "at 46° to its shortest bond (to Si)", "isotope": "27Al", "quadrupole_coupling_size_MHz": 7.06, "highest_NQR_line_MHz": 1.91}, "Al2": {"Vzz_1e21_V_per_m2": -0.74, "asymmetry": 0.42, "Vzz_axis": "at 90° to its shortest bond (to Si)", "isotope": "27Al", "quadrupole_coupling_size_MHz": 2.61, "highest_NQR_line_MHz": 0.758}, "Si": {"Vzz_1e21_V_per_m2": 1.96, "asymmetry": 0.57}}}, "ground_state": {"method": "r²SCAN", "program": "our DFT code", "energy_above_hull_meV_per_atom": 0, "magnetic_order_without_4f_moments": "none"}, "notes_on_the_results": {"notes": ["In 10²¹ V/m², Vzz comes out as −5.52 (asymmetry 0.67) at Er. That isn't given as a value, since the 4f electrons are frozen as a round shell, which leaves out their own gradient.", "By Löwdin's projections, Al1's p orbital along the axis of Vzz holds 0.57 electrons, and the two across it 0.72 each on average; Al2's p orbital along the axis of Vzz holds 0.81 electrons, and the two across it 0.68 each on average. These counts move charge from anions to cations, so they compare only between sites with like neighbours, and to about 0.03 electron. In our tests an imbalance of under 0.2 electron followed the gradient poorly.", "At Si, a coarser mesh of k-points may change the gradient by up to a quarter, or by 0.04 × 10²¹ V/m² where it is small.", "Where the asymmetry is near 1, Vzz's sign and axis say little."]}, "run_times": {"this_property": ["Our DFT code, r²SCAN single point with electric field gradients, 2 runs (7 atoms): 9 s (1,600 k-points) and 12 s (3,200 k-points) on 16 vCPUs (AMD EPYC).", "Our DFT code, r²SCAN single point (7 atoms, 768 k-points): 6 s on 16 vCPUs (AMD EPYC).", "Together these used 7.2 vCPU-minutes."]}}